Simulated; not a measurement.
{"formula": "Ga2Se3", "space_group": "Cc", "property": "point defect", "of": {"defect": "Se on Ga's site", "site": ["Ga", "4a", 0.032, 0.2514, 0.5036]}, "method": {"name": "r²SCAN supercell at one k-point, searched from several starting structures in PBEsol, corrected for its size, and set against HSE06's band edges", "program": "VASP 6.6.1, with our DFT code for the band edges and the permittivity, and pydefect 0.10.1 for the correction", "known_error": "This sort of defect wasn't checked systematically, but donors' levels deeper than 0.1 eV were 0.4 eV from measured ones on average, and anion vacancies' 0.6 eV, and localised holes were up to 0.8 eV too deep; formation energies were 0.5 eV off for Schottky and Frenkel pairs, nearly all in halides, and a like calculation of neutral oxygen vacancies was 0.8 eV off."}, "notes": ["The remaining notes are on the crystal's structure and ground state.", "The gap in r²SCAN is typically 20 to 30% too narrow, by our tests."], "caution": "Some of these results are doubtful; see the notes after them.", "structure": {"cell": {"a": 6.727, "b": 11.829, "c": 6.696, "beta": 108.6}, "sites": [["Ga", "4a", 0, 0.085, 0], ["Ga", "4a", 0.032, 0.2514, 0.5036], ["Se", "4a", 0.1342, 0.4146, 0.3631], ["Se", "4a", 0.145, 0.2565, 0.8898], ["Se", "4a", 0.1617, 0.0782, 0.3849]], "relaxed_in": "r²SCAN", "starting_structure": "a measured one from the Crystallography Open Database"}, "values": {"host_band_gap_eV": 2.11, "stable_charges": null, "transition_levels": [{"charges": "+3/+1", "above_valence_band_eV": null, "below_conduction_band_eV": null}, {"charges": "+1/0", "above_valence_band_eV": null, "below_conduction_band_eV": null}, {"charges": "0/-1", "above_valence_band_eV": 0.81, "below_conduction_band_eV": 1.3, "kind": "hole localised at the defect"}, {"charges": "-1/-2", "above_valence_band_eV": 1.85, "below_conduction_band_eV": 0.26}, {"charges": "-2/-3", "above_valence_band_eV": 2.03, "below_conduction_band_eV": 0.08}], "formation_energy_with_fermi_level_at_valence_band_top_eV": {"+3": null, "+1": 0.92, "0": 1.27, "-1": 2.08, "-2": 3.93, "-3": 5.96}, "formation_energy_with_fermi_level_in_mid_gap_eV": 1.02, "growth_for_these_energies": {"favours_the_defect": "most", "chemical_potentials_from_elements_at_0_K_eV": {"Se": 0.0, "Ga": -1.76}, "in_equilibrium_with": ["elemental Se"]}, "opposite_growth": {"chemical_potentials_from_elements_at_0_K_eV": {"Se": -0.73, "Ga": -0.66}, "in_equilibrium_with": ["solid Ga₇Se₁₀ (structure by analogy)"], "adds_to_formation_energy_eV": 1.83}, "unpaired_electrons": {"+3": 0, "+1": 0, "0": 1, "-1": 0, "-2": 1, "-3": 0}, "capture_of_a_carrier": {"charge_before": 0, "captures": "electron", "zero_phonon_line_eV": 1.3, "relaxation_energy_eV": 0.43, "mean_phonon_energy_meV": 22, "huang_rhys_factor": 19.6, "classical_barrier_to_nonradiative_capture_eV": 0.43, "emission_peak_if_radiative_eV": 0.86, "emission_width_at_300_K_eV": 0.36}}, "ground_state": {"method": "r²SCAN", "program": "our DFT code", "energy_above_hull_meV_per_atom": 0, "magnetic_order": "none"}, "notes_on_the_results": {"notes": ["Charges from +3 to −3 were calculated, in a supercell of 50 atoms whose images lie 10.9 Å apart. There, at one mean-value k-point, away from Γ, VASP relaxed 27 defect structures with PBEsol, and then, with r²SCAN, the best at each charge that the defect held. A relaxation stops, often at its first step in the second functional, once it is predicted to gain under 4 meV more in the first or 8 meV in the second, and that gain is counted. One that runs out of steps may have up to 50 meV left. The size correction (after Kumagai and Oba) uses a static permittivity of 9.5 to 12.0 by axis. Of two sites it is on the one that is lowest at a charge of +3, by 0.90 eV in PBEsol. Its other charges were started only there, and on another site its levels may differ.", "Aligned by the mean electrostatic potential, HSE06's valence-band top lies 0.29 eV below r²SCAN's, and its conduction-band bottom 0.22 eV above r²SCAN's, whose gap is 1.60 eV with the supercell's settings. Unless it is said below, a deep level stays put while those edges move, so its depth changes by that edge's shift.", "The level (+1/0) isn't settled, since if the localised hole comes out too deep, it comes out too near the valence band. The crossing (+1/−1) doesn't depend on that, and lies 0.58 eV above the valence-band top. At the level (0/−1) the hole is localised on a pair of Se that were 3.47 Å apart. Its energy is taken from the orbital that it empties, in the distorted cell with that orbital filled, since r²SCAN would spread it out, and moves with the valence-band top from r²SCAN to HSE06.", "At a charge of +3, it has 2 Se at 2.39 to 2.42 Å, where Ga had 4 Se at 2.34 to 2.47 Å (of which 2 Se are now 3.08 to 3.29 Å away), and one Se atom has moved 0.9 Å away from the defect's site. At a charge of +1, it has 3 Se at 2.36 to 2.80 Å, where Ga had 4 Se at 2.34 to 2.47 Å (of which 1 Se is now 2.90 Å away). At a charge of −1, it has 3 Se at 2.37 to 2.82 Å, where Ga had 4 Se at 2.34 to 2.47 Å (of which 1 Se is now 3.47 Å away), and lies 0.8 Å off the site. At a charge of −2, with one unpaired electron and 69% of the atoms' spin on two Se, it has 2 Se at 2.40 to 2.80 Å and 1 Ga at 2.59 Å, where Ga had 4 Se at 2.34 to 2.47 Å (of which 2 Se are now 3.17 to 3.51 Å away), and lies 1.3 Å off the site, and one Se atom has moved 1.0 Å away from the defect's site. At a charge of −3, it has 1 Ga at 2.45 Å and 2 Se at 2.50 to 2.76 Å, where Ga had 4 Se at 2.34 to 2.47 Å (of which 2 Se are now 3.43 to 3.55 Å away), and lies 1.4 Å off the site, and one Se atom has moved 1.1 Å away from the defect's site. At a charge of 0 the defect has the localised hole. It is shared by two Se, which close from 3.47 to 3.11 Å and hold 39% and 34% of its orbital.", "At a charge of 0 the defect can capture an electron from the conduction-band bottom, which frees 1.30 eV. The atoms then move, by 4.4 amu^½ Å in mass-weighted distance, and give 0.43 eV to phonons, so the emission peaks at 0.86 eV. Of that relaxation, 0.08 eV is the correction for the cell's size, mostly for the ions' polarisation beyond it. The motion and its forces are only those within the cell. By the forces that set off that motion, the phonons' mean energy is 22 meV, and so the Huang–Rhys factor is 20. That makes the band 0.23 eV wide at half its height in the cold, and 0.36 eV at 300 K. The two states' parabolas cross 0.43 eV up, which is the classical barrier to capture without light. Any error in HSE06's gap passes into these energies. Stiff modes rule the phonons' mean energy, so the Huang–Rhys factor is a lower bound. In our tests in GaN, this method's emission peaks were 0.15 to 0.9 eV too low.", "That near the conduction-band bottom, and at so high a charge, (−1/−2) and (−2/−3) may not lie in the gap at all, given the error of the correction for the cell's size.", "This method gives each carrier all of its band edge's move from r²SCAN to HSE06, or none of it, though a carrier may really take a part. Carriers that several atoms near the defect share are given none, which may leave the calculated state too low at a charge of +3 and +1. Carriers in a wide orbital are given all of it, which raises the calculated state by 0.3 eV at a charge of +2, and may be too much. So the energy at a charge of +2 turns on that, and isn't settled. That leaves the list of stable charges and the level (+3/+1) unsettled.", "These numbers aren't settled, and are only for information. The charges that came out stable are +3, +1, 0, −1, −2 and −3. With the Fermi level at the valence-band top, the formation energy came out at 1.13 eV at a charge of +2.", "With the Fermi level less than 0.14 eV below the conduction-band bottom its energy is below zero, so it would form until it had pushed the Fermi level back.", "The level (−2/−3) lies inside r²SCAN's own conduction band, and would leave the gap if it moved with that edge to HSE06's. The charges 0 and −2 are stable by 0.23 eV at most, which is within this method's error, so they may not all be stable. Only the nearest neighbours are listed, so longer bonds may be left out.", "At one or more charges, the potentials at the distant atoms, on which the correction for the supercell's size is aligned, disagree among themselves. So that correction is unusually uncertain there, and the values that it's likeliest to spoil aren't given.", "The remaining notes are on the crystal's structure and ground state.", "Only estimates put some other structures of this formula higher, so one may still be lower. They rest partly on a stored DFT result in VASP's r²SCAN, shifted by a fit to the scale of our DFT code's r²SCAN, and partly on a structure that a learned potential relaxed, and DFT didn't."]}, "run_times": {"this_property": ["Our DFT code, r²SCAN single point (10 atoms, 36 k-points): 5 s on 4 vCPUs (AMD EPYC 9R05).", "Our DFT code, HSE06 single point with band energies (10 atoms, 36 k-points, bands at 1 k-point): 69 s on 16 vCPUs (AMD EPYC).", "Our DFT code, r²SCAN single point with band energies (10 atoms, 80 k-points, bands at 4 k-points): 47 s on 4 vCPUs (Intel Xeon).", "Our DFT code, r²SCAN DFPT Γ-point phonons, permittivity and Born charges with their ground state (10 atoms, 4×4×4 k-mesh, 6×6×6 k-mesh for the density and further k-points of its own for the field's response): 2.1 min on 16 vCPUs (AMD EPYC).", "pydefect, finite-size charge corrections, 34 runs: 2 to 3 s each on 4 vCPUs (AMD EPYC), summing to 81 s.", "Its runs, timed or not, include those on the perfect crystal, and any on an element, but not those behind its hull of competing phases."]}}